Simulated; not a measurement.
{"series": "Al(C2H5)(CH3O)* → Al(CH3O)* + C2H5*, on the clean faces of conductors", "what_changes": "the face", "about": "These values are gathered from the members' own records, and the series may have further members that aren't given here. A pair of members is compared in the methods that have both. The methods disagree on it if two put it in opposite orders, each by more than any stated margin, and it's otherwise too close to tell if one is within that margin. Signs are counted likewise. A percentage is null where the mean size is within the margin. Agreement between methods doesn't show that they're right.", "quantities": [{"quantity": "the reaction's energy, in eV", "methods_and_checks": ["Plane-wave PAW DFT. rev-vdW-DF2 made the structures and vibrations, from starts that learned potentials proposed, and r²SCAN+rVV10, optB88-vdW and RPBE are single points on those structures. optB88-vdW is close kin to rev-vdW-DF2, so their agreement shows little, and RPBE has no dispersion, so it binds large fragments too weakly. A star marks what is adsorbed. Each fragment is alone in its cell on a clean face, where a film that grows is crowded and rough. Energies are electronic, with no zero-point energy unless they say so. Against 9 binding energies of H, O and small molecules on Ru, Rh and Ir, derived from measurements, the mean absolute error was 0.33 eV (29% of the mean size) in rev-vdW-DF2, 0.49 (43%) in r²SCAN+rVV10, 0.33 (29%) in optB88-vdW and 0.29 (25%) in RPBE. In rev-vdW-DF2, all of them were too strong. RPBE's error is mostly that of NH₃ and two alkanes, which it binds too weakly or not at all. In rev-vdW-DF2, 7 differences between them of over 0.2 eV (0.61 on average) were 25% off, and 100% had the right sign. So rev-vdW-DF2 missed our pass mark (0.2 eV and 25%, with differences under 50% off and 85% right in sign). Trends between faces are barely tested. No measured case had a halogen, a precursor or a large ligand, or was on Mo or a compound. In all 26 whole reactions that were checked against tabulated enthalpies (of metal halides, carbonyls and RuO₄), all four methods put the way from the gaseous precursor to the film too far uphill, by a mean 1.6 to 1.9 eV a molecule (47% to 57% of the mean size). Their spread doesn't show this error, and how it's shared among the steps is unknown."], "members": [{"member": "Al₃Ta(110)", "rev-vdW-DF2": 0.84, "r²SCAN+rVV10": 1.02, "optB88-vdW": 0.83, "RPBE": 0.86}, {"member": "D0₂₃-ZrAl₃(110)", "rev-vdW-DF2": 0.72, "r²SCAN+rVV10": 0.76, "optB88-vdW": 0.73, "RPBE": 0.74}], "agreement": {"margin": 0.05, "all methods but RPBE": {"on_each_member's_sign": {"agree": 2, "disagree": 0}, "on_each_pair's_order": {"agree": 1, "disagree": 0}}, "all methods": {"on_each_member's_sign": {"agree": 2, "disagree": 0}, "on_each_pair's_order": {"agree": 1, "disagree": 0}}, "r²SCAN+rVV10 against rev-vdW-DF2": {"on_each_member's_sign": {"agree": 2, "disagree": 0}, "on_each_pair's_order": {"agree": 1, "disagree": 0}, "mean_difference": 0.11, "mean_absolute_difference_as_percent_of_the_mean_size": 14.1, "mean_absolute_difference_in_changes_between_members_as_percent_of_their_mean_size": 116.7}, "optB88-vdW against rev-vdW-DF2": {"on_each_member's_sign": {"agree": 2, "disagree": 0}, "on_each_pair's_order": {"agree": 1, "disagree": 0}, "mean_difference": 0.0, "mean_absolute_difference_as_percent_of_the_mean_size": 1.3, "mean_absolute_difference_in_changes_between_members_as_percent_of_their_mean_size": 16.7}, "RPBE against rev-vdW-DF2": {"on_each_member's_sign": {"agree": 2, "disagree": 0}, "on_each_pair's_order": {"agree": 1, "disagree": 0}, "mean_difference": 0.02, "mean_absolute_difference_as_percent_of_the_mean_size": 2.6, "mean_absolute_difference_in_changes_between_members_as_percent_of_their_mean_size": 0.0}}}, {"quantity": "the barrier, as the rise from the reactants to the highest of them, the top and the products, in eV", "methods_and_checks": ["Plane-wave PAW DFT. rev-vdW-DF2 made the structures and vibrations, from starts that learned potentials proposed, and r²SCAN+rVV10, optB88-vdW and RPBE are single points on those structures. optB88-vdW is close kin to rev-vdW-DF2, so their agreement shows little, and RPBE has no dispersion, so it binds large fragments too weakly. A star marks what is adsorbed. Each fragment is alone in its cell on a clean face, where a film that grows is crowded and rough. Energies are electronic, with no zero-point energy unless they say so. Against 15 barriers of small molecules on Ru, Rh, Ir and NiAl, derived from measurements (three are those of functionals that match molecular beams, one of them RPBE), the mean absolute error was 0.41 eV (46% of the mean size) in rev-vdW-DF2, 0.50 (55%) in r²SCAN+rVV10, 0.35 (39%) in optB88-vdW and 0.16 (18%) in RPBE. On average rev-vdW-DF2 put the 7 from the gas 0.56 eV (77%) too low, the 5 splittings on the surface 0.29 eV (31%) too low and the 3 recombinations 0.28 eV (22%) too high. In rev-vdW-DF2, 29 differences between them of over 0.2 eV (0.87 on average) were 58% off, and 86% had the right sign. So rev-vdW-DF2 missed our pass mark (0.2 eV and 25%, with differences under 50% off and 85% right in sign). RPBE met it. Trends between faces are barely tested. No measured case had a halogen, a precursor or a large ligand, or was on Mo or a silicide. In all 26 whole reactions that were checked against tabulated enthalpies (of metal halides, carbonyls and RuO₄), all four methods put the way from the gaseous precursor to the film too far uphill, by a mean 1.6 to 1.9 eV a molecule (47% to 57% of the mean size). Their spread doesn't show this error, and how it's shared among the steps is unknown."], "members": [{"member": "Al₃Ta(110)", "rev-vdW-DF2": 0.98, "r²SCAN+rVV10": 1.04, "optB88-vdW": 1.02, "RPBE": 1.15}, {"member": "D0₂₃-ZrAl₃(110)", "rev-vdW-DF2": 0.86, "r²SCAN+rVV10": 0.9, "optB88-vdW": 0.89, "RPBE": 0.91}], "agreement": {"margin": 0.05, "all methods but RPBE": {"on_each_member's_sign": {"agree": 2, "disagree": 0}, "on_each_pair's_order": {"agree": 1, "disagree": 0}}, "all methods": {"on_each_member's_sign": {"agree": 2, "disagree": 0}, "on_each_pair's_order": {"agree": 1, "disagree": 0}}, "r²SCAN+rVV10 against rev-vdW-DF2": {"on_each_member's_sign": {"agree": 2, "disagree": 0}, "on_each_pair's_order": {"agree": 1, "disagree": 0}, "mean_difference": 0.05, "mean_absolute_difference_as_percent_of_the_mean_size": 5.4, "mean_absolute_difference_in_changes_between_members_as_percent_of_their_mean_size": 16.7}, "optB88-vdW against rev-vdW-DF2": {"on_each_member's_sign": {"agree": 2, "disagree": 0}, "on_each_pair's_order": {"agree": 1, "disagree": 0}, "mean_difference": 0.035, "mean_absolute_difference_as_percent_of_the_mean_size": 3.8, "mean_absolute_difference_in_changes_between_members_as_percent_of_their_mean_size": 8.3}, "RPBE against rev-vdW-DF2": {"on_each_member's_sign": {"agree": 2, "disagree": 0}, "on_each_pair's_order": {"agree": 1, "disagree": 0}, "mean_difference": 0.11, "mean_absolute_difference_as_percent_of_the_mean_size": 12.0, "mean_absolute_difference_in_changes_between_members_as_percent_of_their_mean_size": 100.0}}}]}